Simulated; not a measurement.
{"formula": "NiAl3", "space_group": "P4_2/n", "property": "relaxed structure and formation energy", "method": {"name": "r²SCAN", "program": "dft", "known_error": "On alloys and other crystals with few anions or none in our tests, it missed measured formation enthalpies by 0.05 eV per atom and volumes by 1.5% on average. Its competing phases and elements may have used any of our builds. Put on one zero, their energies agreed within 0.13 meV per atom in nine of ten, but about one magnetic run in fifty ended in another state."}, "notes": ["A learned potential took the relaxation's first steps, and DFT finished it. No distortion of lower symmetry was looked for, except any that an order of spins or orbitals brings, so the crystal may be unstable against one.", "The hull is built from a list of measured and predicted phases of these elements, in the same method. Most of those were relaxed by a learned potential and then loosely by DFT, which in a few left the potential's cell as it was.", "In our tests the cohesive energies of 22 transition metals missed by 0.4 eV per atom on average, and a compound carries its elements' errors in proportion.", "The states at the Fermi level are averaged over about 0.1 eV.", "A label such as Al1 counts that element's sites, in the structure's order.", "The formation energy is relative to ferromagnetic fcc Ni and fcc Al."], "structure": {"origin_choice": 2, "cell": {"a": 9.73, "c": 4.784}, "sites": [["Ni", "8g", 0.0378, 0.2073, 0.0301], ["Al", "8g", 0.0252, 0.5766, 0.7321], ["Al", "8g", 0.1127, 0.2175, 0.5352], ["Al", "8g", 0.1407, 0.666, 0.2176]], "relaxed_in": "r²SCAN", "before_relaxation": {"source": "a calculated one from the Open Quantum Materials Database", "space_group": "P4_2/n", "origin_choice": 2, "cell": {"a": 9.795, "c": 4.838}, "sites": [["Ni", "8g", 0.0371, 0.2079, 0.027], ["Al", "8g", 0.0248, 0.5752, 0.7358], ["Al", "8g", 0.113, 0.219, 0.5321], ["Al", "8g", 0.1405, 0.6664, 0.2222]]}}, "values": {"formation_energy_eV_per_atom": -0.367, "energy_above_hull_meV_per_atom": 45, "cohesive_energy_eV_per_atom": 4.22, "band_gap_eV": 0.0, "states_at_fermi_level_per_eV_per_atom": 0.35, "unenhanced_sommerfeld_coefficient_mJ_per_K2_per_mol_of_atoms": 0.82, "density_g_per_cm3": 4.1, "volume_Å3_per_atom": 14.15, "magnetic_order": "none", "dimensions_of_bonding": 3, "is_polar": false, "nearest_neighbours_Å": {"Ni–Al": 2.41}, "neighbours": {"Ni": "9 Al at 2.41 to 2.57 Å", "Al1": "3 Ni (1 at 2.44, 1 at 2.47 and 1 at 2.49 Å) and 10 Al at 2.72 to 3.07 Å", "Al2": "4 Ni at 2.48 to 2.57 Å and 8 Al at 2.73 to 3.06 Å", "Al3": "2 Ni at 2.41 and 2.44 Å (148° apart) and 12 Al at 2.68 to 3.07 Å"}, "shortest_distances_of_other_pairs_Å": {"Ni–Ni": 3.65}, "lowest_mixture_of_other_formulas": [{"formula": "Ni2Al3", "space_group": "P-3m1", "share_of_atoms": 0.625, "formation_energy_eV_per_atom": -0.64, "structure_is_from": "the Materials Project"}, {"formula": "Al", "share_of_atoms": 0.375}], "energy_above_that_mixture_meV_per_atom": 33}, "measured": ["Measured on NiAl3 (Pnma): band gap 0 eV (metallic, no gap).", "Measured on Al3Ni (Pnma): density 4 g/cm³.", "Measured on Al3Ni (ε, Pnma): density 3.95 g/cm³.", "Measured on NiAl3 (orthorhombic, Pnma): formation enthalpy -36 kcal/mol (298 K).", "Measured on Al3Ni (ε, Pnma): formation enthalpy -150.7 kJ/mol."], "notes_on_the_results": {"notes": ["The crystal lies 45 meV per atom above another structure of this formula, one from the Materials Project in space group Pnma. That structure has a formation energy of −0.412 eV per atom and 14.3 Å³ per atom, and is listed with 16 atoms in its primitive cell. On its own mesh of k-points, that structure's gap is zero in r²SCAN. The Materials Project or the COD lists a sample in that space group.", "No lower state came from starting with parallel or opposed spins."]}, "run_times": {"relaxation_and_ground_state": ["The learned potential PET-OMat, first guess at the structure, which DFT may not use (32 atoms): 8 s on 4 vCPUs (AMD EPYC).", "r²SCAN single point (32 atoms, 24 k-points, spin-polarised): 54 s on 4 vCPUs (Intel Xeon).", "r²SCAN single point, 12 runs: from 7 s (32 atoms, 72 k-points, light settings) to 31 s (32 atoms, 72 k-points, spin-polarised, light settings) on 16 vCPUs, summing to 3.8 min.", "r²SCAN relaxation (32 atoms, 80 k-points, 6 steps): 24 s on 16 vCPUs (Intel Xeon).", "r²SCAN single point with band energies (32 atoms, 108 k-points, bands at 90 k-points): 45 s on 16 vCPUs (Intel Xeon).", "Together these used 83 vCPU-minutes."]}}